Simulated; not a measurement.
{"formula": "AlNbO4", "space_group": "C2/m", "property": "point defect", "of": {"defect": "N on O's site", "site": ["O", "4i", 0.2659, 0, 0.1721]}, "method": {"name": "HSE06 supercell at one k-point, with the atoms held where r²SCAN left them after a search in PBEsol, and corrected for its size", "program": "VASP 6.6.1, with our DFT code for the band gap and the permittivities, and pydefect 0.10.1 for the correction"}, "notes": ["Only the nearest neighbours are listed, so longer bonds may be left out.", "The remaining notes are on the crystal's structure and ground state.", "A crystal with this formula and space group has been made, but this one began from another, predicted structure, and needn't have the same arrangement of atoms.", "In a wide-gap oxide of Ti, V, Nb, Ta, Mo or W, the gap in r²SCAN is typically 0 to 15% below the measured edge of absorption, by our tests."], "caution": "Some of these results are doubtful; see the notes after them.", "structure": {"cell": {"a": 11.828, "b": 3.769, "c": 6.611, "beta": 105.91}, "sites": [["Al", "4i", 0.0994, 0, 0.1814], ["Nb", "4i", 0.1905, 0, 0.7521], ["O", "4i", 0.0624, 0, 0.8778], ["O", "4i", 0.1291, 0, 0.4748], ["O", "4i", 0.2659, 0, 0.1721], ["O", "4i", 0.3651, 0, 0.8056]], "relaxed_in": "r²SCAN", "starting_structure": "a calculated one from the Materials Project"}, "values": {"host_band_gap_eV": 4.67, "stable_charges": [3, 2, 1, -1], "transition_levels": [{"charges": "+3/+2", "above_valence_band_eV": 0.4, "below_conduction_band_eV": 4.27}, {"charges": "+2/+1", "above_valence_band_eV": 1.32, "below_conduction_band_eV": 3.35}, {"charges": "+1/-1", "above_valence_band_eV": 1.85, "below_conduction_band_eV": 2.83}]}, "ground_state": {"method": "r²SCAN", "program": "our DFT code", "energy_above_hull_meV_per_atom": 51, "magnetic_order": "none"}, "notes_on_the_results": {"notes": ["Charges from +3 to −1 were calculated, in a supercell of 96 atoms whose images lie 10.0 Å apart. There, at one mean-value k-point, away from Γ, VASP relaxed 19 defect structures with PBEsol, and then, with r²SCAN, the best at each charge that the defect held. A relaxation stops, often at its first step in the second functional, once it is predicted to gain under 4 meV more in the first or 8 meV in the second, and that gain is counted. One that runs out of steps may have up to 50 meV left. The size correction (after Kumagai and Oba) uses a static permittivity of 8.0 to 14.4 by axis. Of three sites it is on the one that is lowest at a charge of −1, by 0.62 and 1.19 eV in PBEsol. Its other charges were started only there, and on another site its levels may differ. Of the four sites that O has, only three were calculated.", "VASP then ran HSE06 on five of the defect's structures and on the perfect cell, with the atoms held. Those are the states that were stable in r²SCAN or might become so, and the hybrid hasn't tested any other charge. The valence-band top is the perfect cell's highest level, moved by r²SCAN's step from its k-point to the true top, and the gap of 4.7 eV is HSE06's by our DFT code.", "As the Fermi level rises through the gap, the defect's charge goes from +3 to +2, then +1, then −1. (+3/+2) lies 0.40 eV above the valence-band top and 4.27 eV below the conduction-band bottom. (+2/+1) lies 1.32 eV above the valence-band top and 3.35 eV below the conduction-band bottom. (+1/−1) lies 1.85 eV above the valence-band top and 2.83 eV below the conduction-band bottom. It takes more than one electron at once (negative U), and there the charge 0 lies 0.33 eV higher.", "Counting from the valence-band top, the study from r²SCAN's energies, in the same gap, has (+3/+2) at 0.39 eV; (+2/+1) at 1.31 eV; (+1/−1) at 1.76 eV.", "At a charge of −1, it has 2 Nb at 1.94 Å and 1 Al at 2.00 Å, where O had 2 Nb at 1.98 Å and 1 Al at 1.99 Å. At a charge of +1, it has 1 O at 1.46 Å and 2 Nb at 2.11 Å, where O had 2 Nb at 1.98 Å and 1 Al at 1.99 Å (of which 1 Al is now 3.05 Å away), and lies 1.0 Å off the site. At a charge of +2, with one unpaired electron and 55% of the atoms' spin on one N, it has 1 O at 1.36 Å, where O had 2 Nb at 1.98 Å and 1 Al at 1.99 Å (of which 1 Al is now 3.24 Å away and 2 Nb are now 2.21 Å away), and lies 1.1 Å off the site, and 2 O atoms have moved 0.7 to 0.8 Å towards the defect's site. At a charge of +3, it has 1 O at 1.29 Å, where O had 2 Nb at 1.98 Å and 1 Al at 1.99 Å (of which 1 Al is now 3.36 Å away and 2 Nb are now 2.24 Å away), and lies 1.2 Å off the site, and one O atom has moved 1.5 Å towards the defect's site.", "At a charge of +3, HSE06 leaves a force of 1.1 eV/Å, net of any in the perfect cell, on an atom, so that state might gain up to some tenths of an eV by relaxing.", "In the study in r²SCAN, the last hole at a charge of +3 is bound hardly more deeply, if at all, than one that traps itself in the perfect crystal, which gains 0.95 eV with its self-interaction avoided. So it may belong or pass to the host, and that charge may not be stable. In such a compound of Nb, HSE06's gap may be too wide as well as too narrow, and the levels' depths err with it.", "The remaining notes are on the crystal's structure and ground state.", "The crystal lies 51 meV per atom above another structure of this formula, one from the Materials Project in space group C2/m too but with its atoms arranged differently."], "on_the_method": {"known_error": "Only two deep acceptors' levels were checked, which were 0.06 and 0.13 eV deeper than measured."}}, "run_times": {"this_property": ["Our DFT code, r²SCAN single point (12 atoms, 72 k-points): 9 s on 4 vCPUs (AMD EPYC).", "Our DFT code, HSE06 single point with band energies (12 atoms, 36 k-points, bands at 4 k-points): 29 s on 16 vCPUs (AMD EPYC).", "Our DFT code, r²SCAN single point with band energies (12 atoms, 128 k-points, bands at 4 k-points): 12 s on 4 vCPUs (AMD EPYC).", "Our DFT code, r²SCAN DFPT Γ-point phonons, permittivity and Born charges with their ground state (12 atoms, 72 k-points, further k-points of its own for the field's response): 18 s on 16 vCPUs (AMD EPYC).", "pydefect, finite-size charge corrections, 24 runs: 2 to 3 s each on 4 vCPUs, summing to 60 s.", "Its runs, timed or not, include those on the perfect crystal, and the semilocal search for the defect's structures."]}}